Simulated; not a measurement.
{"formula": "Fe2PtAu", "space_group": "Pmmm", "property": "magnetic moments under pressure", "method": {"name": "r²SCAN, from cells of slightly less and more volume with the shape and atoms relaxed, at 0 K", "program": "dft", "known_error": "In our tests of r²SCAN on three strongly magnetic metals, the net moment's fall with pressure was within 12% of the measured one in two of them, but three times too small in YFe₂, and in 29 crystals whose d ln m/d ln V was 1 or more, another meta-GGA found no magnetic order in half, and typically differed by a factor of two in the rest."}, "notes": ["The values leave out spin–orbit coupling.", "The remaining notes are on the crystal's structure and ground state.", "r²SCAN puts the magnetic metals Cr, Fe and Co too low in energy beside many of their compounds, so one that has been made can seem unstable, most of all where that element is among its competing phases.", "r²SCAN can give a metal moments that are too large, or that the real one lacks, and can choose the wrong order."], "values": {"log_moment_slope_with_log_volume": 0.32, "hydrostatic_bulk_modulus_GPa": 177}, "structure": {"cell": {"a": 2.75, "b": 3.856, "c": 5.456}, "sites": [["Fe", "2q", 0, 0, 0.2319], ["Pt", "1f", 0.5, 0.5, 0], ["Au", "1h", 0.5, 0.5, 0.5]], "relaxed_in": "r²SCAN", "starting_structure": "a calculated one from the Alexandria database"}, "ground_state": {"method": "r²SCAN", "program": "dft", "energy_above_hull_meV_per_atom": 64, "magnetic_order": "ferromagnetic"}, "notes_on_the_results": {"notes": ["With 2% less and more volume (steps of 0.02 in ln V), and the shape and atoms relaxed, in the same magnetic order, the pressure changes by +3.74 and −3.34 GPa, which is a bulk modulus of 177 GPa. Each 1% of volume changes a by 0.31%, b by 0.36% and c by 0.33%.", "The integral of the spin density's size, which is 1.84 μB per atom, changes by −0.64% when squeezed and by +0.65% when stretched, so d ln m/d ln V is 0.32. The net moment changes by −0.039 and +0.042 μB per formula unit."]}, "run_times": {"this_property": ["r²SCAN relaxation in a fixed cell, 8 runs (4 atoms, 3,564 k-points, spin-polarised): from 16 s (1 step) to 47 s (3 steps) on 16 vCPUs, summing to 3.9 min."]}}